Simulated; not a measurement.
{"formula": "Sr3Nb2O8", "space_group": "R-3m", "property": "spin–orbit splittings at the band edges", "method": {"name": "r²SCAN with spin–orbit coupling", "program": "dft", "known_error": "In our tests on 11 semiconductors with no atom heavier than tellurium, r²SCAN's split-off energies were typically 5% under the measured ones (in Carrier and Wei, arXiv:cond-mat/0403409), while its gaps are usually too narrow, and its spin splittings have had only one test against measurement (Sakano et al., arXiv:1205.3005)."}, "notes": ["The bands, and so the gap, were made self-consistent with spin–orbit coupling, with no atom moved.", "The crystal has an inversion, which with time reversal keeps every level twofold, so no band's spins are split.", "Coordinates of k are in the reciprocal axes of the conventional cell.", "The remaining notes are on the crystal's structure and ground state.", "In a wide-gap oxide of Ti, V, Nb, Ta, Mo or W, the gap in r²SCAN is typically 0 to 15% below the measured edge of absorption, by our tests."], "values": {"r²SCAN_gap_without_the_coupling_eV": 4.95, "r²SCAN_gap_with_the_coupling_eV": 4.96, "valence_top_at": "near k = (0.42, 0, 1.42)", "conduction_bottom_at": "Γ", "valence_spin_splitting_meV": 0, "valence_spin_splitting_coefficient_α_eV_Å": 0, "conduction_spin_splitting_meV": 0, "conduction_spin_splitting_coefficient_α_eV_Å": 0}, "structure": {"cell": {"a": 5.927, "c": 20.098}, "sites": [["Sr", "3a", 0, 0, 0], ["Sr", "6c", 0, 0, 0.1945], ["Nb", "6c", 0, 0, 0.404], ["O", "6c", 0, 0, 0.3131], ["O", "18h", 0.1629, 0.8371, 0.1008]], "relaxed_in": "r²SCAN", "starting_structure": "a calculated one from the Alexandria database"}, "ground_state": {"method": "r²SCAN", "program": "dft", "energy_above_hull_meV_per_atom": 62, "magnetic_order": "none"}, "notes_on_the_results": {"notes": ["Without the coupling, neither edge is a threefold level that lies clear of the other bands, so no split-off energy is given."]}, "run_times": {"this_property": ["r²SCAN+SOC single point with band energies (13 atoms, 4×4×4 k-mesh, with a search for the band edges over many further k-points): 9 s on 16 vCPUs (AMD EPYC)."]}}